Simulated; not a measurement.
{"material": "amorphous SiO₂/largely crystalline HfO₂ with an oxide layer of 50% In and 50% Nb, at 10.9×10¹⁴ cations/cm²", "family": "thinner and thicker dipole layers between amorphous silica and largely crystalline hafnia", "design": {"dopant": "Nb", "codopant": "In", "share": 50, "cations": 12}, "added_cations_1e14_per_cm2": {"In": 5.44, "Nb": 5.44}, "method": "Learned potentials made this structure. NEP89 quenched the two films, and PET-MAD relaxed them, and then, with every mass set to 25 u, melted the middle of the stack at 5000 K, held it at 3200 K for 4.5 ps, cooled it to 1400 K in 9 ps and then to 100 K, and relaxed it. r²SCAN at 500 eV (PAW, Γ point, dipole correction) then relaxed it for up to 12 steps, towards 0.12 eV/Å. Atoms tagged 0 stayed where the potentials put them, and those tagged 2 moved as one body. The undoped stacks' and crystalline oxides' values were calculated beforehand in the DFT code, with the same PAW files. A threshold shift is the vacuum step of a blank, which is the same stack with a layer of HfO₂, less this stack's. The blank's layer has as many cations as this one. What HSE06 adds to the blank is taken from a blank with eight. No cell was tested for whether bonds still join the silica to the hafnia.", "check_against_measurements": "At this dose the method failed its check. With La, Al and Y, mean shifts from the blank were 0.37 V off, where predicting no shift gives 0.29, though the three came out in the measured order. From the stack with no layer, which wasn't the check's zero, they were 0.20 V off. The measured values were interpolated or scaled from other doses, and the other elements and quantities are unchecked at this one. No measured shift was compared for In. No measured shift was compared for Nb.", "limits": "There is no silicon channel, gate metal or fixed charge, and the layer was put at the interface by hand. The potentials have no explicit long-range electrostatics. PET-MAD's energies favour large dipoles more than r²SCAN's do, so it probably exaggerates differences between layers. The slab's free faces can set its gap. The melt's height is fixed by an assumed volume for each oxide, which the added thickness mostly repeats.", "note": "This is one small glass. Its step scatters from glass to glass by 0.6 to 1.2 V, depending on the layer, so only the mean of many is a prediction. A state's shares are as the DFT code divides it among the atoms, and another division would give other shares.", "zero_of_the_shifts": "The blank only adds HfO₂ to HfO₂, which should shift nothing, yet its vacuum step lies 0.41 ± 0.05 V from that of the stack with no layer, for an unknown cause. So the zero of these shifts is unsure by about that much, and those from the blank were mostly more negative than the measured ones. This layer's mean shift is negative from the blank and positive from the stack with no layer, so the calculation doesn't show which way it moves a threshold.", "threshold_shift_of_all_cells_V": {"mean": -0.185, "standard_error": 0.071, "cells": 127, "mean_from_the_stack_with_no_layer": 0.226}, "r2SCAN": {"vacuum_step_hafnia_less_silica_eV": -0.943, "slab_gap_eV": 3.02, "highest_filled_state_shares": {"Si": 0.0, "O": 0.94, "Hf": 0.05, "In": 0.0, "Nb": 0.01}, "lowest_empty_state_shares": {"Si": 0.03, "O": 0.49, "Hf": 0.02, "In": 0.36, "Nb": 0.1}, "threshold_shift_V": -0.744, "largest_force_left_eV_per_angstrom": 0.092, "dopants": {"In": {"effective_coordination_number": 4.48, "oxygen_bond_angstrom": 2.112, "share_of_its_oxygens_on_Si": 0.19, "share_of_its_oxygens_on_Hf": 0.48}, "Nb": {"effective_coordination_number": 5.13, "oxygen_bond_angstrom": 1.945, "share_of_its_oxygens_on_Si": 0.11, "share_of_its_oxygens_on_Hf": 0.71}}, "Si_O_Si_bridges": 42, "oxygens_on_one_Si": 12, "O_O_bonds": 0}, "structure_from_the_learned_potentials": {"cell_angstrom": [10.5, 10.5, 31.0], "elements": "Si O Si O O O O O O Si O O O O Si Si O Si O Si O O O O Si O Si Si O O Si O O Si Si Si O O O Si O Si O O O Si Si Si Si O O O O O O O O O O O Si Si O O Si O O Si O O O O Hf O O O O O O O O O O O Hf Hf Hf O Hf O O O O O Hf Hf O O Hf O Hf O O O Hf O O O O Hf Hf O O Hf O O O O Hf Hf O O Hf Hf O O Hf O O Hf O O O Hf Hf O O O Hf O Hf O Hf O In O O Nb O O O O O In Nb O In O O Nb O In O Nb O O O Nb In O O O O O O O Nb O O In", "tags": "111010101100101011100001100001100000100110101101111001101110001000011100111121222112111212221112212122221211222122212111211211122111122112212222111111111111111111111111111111111111", "positions_angstrom": [[4.549, 10.226, 12.842], [10.084, 1.404, 10.452], [2.232, 8.907, 11.73], [9.895, 1.526, 6.383], [8.416, 1.138, 12.368], [2.95, 8.216, 5.661], [3.407, 9.071, 12.87], [3.954, 6.67, 9.086], [5.477, 3.061, 19.422], [2.745, 4.598, 13.747], [7.539, 0.433, 5.615], [5.524, 9.154, 5.586], [1.577, 7.415, 11.868], [8.316, 4.594, 8.027], [6.72, 8.983, 10.971], [4.426, 3.384, 8.909], [3.956, 0.981, 12.026], [7.313, 4.278, 9.284], [2.003, 2.271, 10.721], [0.412, 2.685, 6.926], [1.203, 8.597, 7.572], [1.874, 0.763, 8.551], [1.94, 2.366, 6.51], [7.389, 5.573, 10.284], [8.167, 6.297, 11.506], [10.326, 4.081, 6.361], [7.068, 9.426, 6.056], [8.041, 10.284, 8.656], [0.317, 2.795, 8.555], [5.621, 8.303, 10.042], [3.399, 2.418, 11.534], [9.375, 7.399, 7.607], [2.1, 6.208, 7.156], [9.219, 7.242, 5.989], [4.06, 9.236, 6.316], [2.875, 1.327, 7.361], [3.03, 10.428, 15.688], [3.12, 4.274, 8.581], [8.546, 5.795, 5.664], [8.949, 2.297, 11.28], [7.793, 7.888, 11.482], [1.636, 7.568, 6.383], [2.53, 3.373, 19.47], [5.764, 4.244, 8.556], [7.85, 3.013, 10.236], [7.048, 3.882, 15.541], [8.265, 1.59, 6.492], [4.185, 8.25, 9.331], [0.608, 6.823, 10.716], [4.487, 3.015, 10.485], [7.578, 10.099, 10.165], [0.289, 7.352, 5.456], [3.415, 0.221, 6.317], [9.824, 6.105, 11.383], [3.037, 8.926, 10.28], [9.588, 9.929, 8.32], [9.594, 3.412, 12.232], [5.951, 9.741, 12.159], [10.125, 6.15, 15.316], [7.849, 1.303, 8.07], [10.303, 8.498, 8.37], [2.657, 5.803, 8.63], [1.444, 5.893, 9.708], [7.112, 9.356, 7.688], [8.732, 4.411, 6.483], [4.313, 8.902, 7.867], [8.168, 8.371, 5.455], [0.96, 1.734, 9.605], [1.069, 10.0, 11.922], [10.495, 8.082, 9.9], [4.19, 2.051, 8.007], [7.878, 3.098, 5.99], [4.497, 6.287, 15.342], [6.144, 5.656, 19.983], [0.727, 5.847, 21.9], [6.119, 5.22, 15.632], [0.755, 4.199, 25.544], [7.988, 9.331, 18.146], [4.256, 4.2, 25.544], [0.756, 9.449, 25.545], [9.508, 1.79, 23.535], [4.22, 0.7, 21.079], [4.257, 2.487, 17.143], [7.756, 9.448, 25.544], [9.649, 4.804, 13.672], [4.332, 4.713, 20.13], [5.974, 7.298, 21.31], [4.258, 9.448, 25.544], [2.629, 7.324, 21.529], [6.007, 9.766, 23.725], [6.005, 1.792, 23.535], [9.508, 9.765, 23.724], [7.774, 6.034, 21.949], [6.952, 1.078, 19.436], [2.832, 6.969, 18.291], [2.506, 8.298, 25.115], [4.253, 7.008, 25.482], [9.664, 0.624, 19.991], [9.507, 3.048, 25.117], [6.338, 0.63, 16.397], [4.257, 5.633, 24.014], [7.759, 4.199, 25.545], [7.759, 7.007, 25.485], [4.258, 1.758, 25.491], [9.439, 7.156, 21.487], [2.506, 4.517, 23.726], [0.786, 8.429, 21.917], [6.339, 2.881, 14.494], [9.508, 4.512, 23.722], [6.007, 3.048, 25.118], [9.508, 8.297, 25.116], [6.06, 9.121, 20.022], [0.757, 7.006, 25.489], [4.258, 0.386, 24.019], [2.501, 7.044, 23.531], [4.289, 5.929, 21.875], [0.758, 1.758, 25.49], [0.104, 8.106, 17.275], [6.038, 2.0, 21.236], [0.26, 1.774, 18.431], [2.508, 1.796, 23.536], [8.442, 5.69, 17.625], [0.761, 4.683, 20.155], [2.507, 3.05, 25.119], [1.013, 0.542, 21.925], [7.786, 8.423, 21.407], [4.112, 9.502, 19.707], [6.008, 4.516, 23.726], [6.008, 7.041, 23.533], [2.545, 2.019, 21.19], [3.924, 5.228, 17.968], [0.765, 3.09, 21.417], [4.216, 3.218, 21.575], [7.758, 0.383, 24.017], [0.756, 5.635, 24.015], [7.62, 3.298, 21.069], [1.136, 5.423, 17.964], [7.757, 1.757, 25.487], [0.758, 0.385, 24.018], [7.621, 0.665, 21.827], [7.759, 5.632, 24.015], [9.51, 7.041, 23.533], [6.007, 8.298, 25.115], [2.508, 9.769, 23.727], [9.92, 10.238, 13.132], [9.639, 5.897, 19.919], [7.985, 5.725, 12.98], [10.095, 6.252, 17.107], [3.374, 8.87, 17.702], [1.769, 0.715, 19.534], [0.239, 9.434, 14.869], [5.11, 0.123, 14.294], [7.037, 3.194, 17.089], [7.923, 4.686, 19.46], [2.915, 3.679, 17.194], [3.257, 3.372, 12.819], [1.795, 8.771, 15.914], [9.693, 8.693, 19.993], [2.72, 6.917, 16.204], [4.668, 9.942, 16.299], [1.182, 4.785, 13.587], [7.031, 1.044, 14.193], [4.772, 0.24, 18.194], [0.677, 9.762, 20.541], [3.743, 5.893, 13.58], [1.359, 2.728, 17.042], [8.614, 3.961, 15.121], [7.897, 9.784, 19.91], [9.319, 2.168, 21.456], [2.107, 8.569, 19.833], [3.141, 4.334, 15.387], [4.178, 8.567, 21.728], [5.102, 8.204, 15.684], [9.807, 3.358, 19.217], [8.291, 9.995, 14.499], [2.453, 5.851, 20.083], [6.005, 1.83, 17.931], [4.337, 7.369, 19.572], [9.785, 0.862, 17.136], [9.158, 9.608, 16.368]]}, "structure_after_r2SCAN": {"cell_angstrom": [10.5, 10.5, 31.0], "elements": "Si O Si O O O O O O Si O O O O Si Si O Si O Si O O O O Si O Si Si O O Si O O Si Si Si O O O Si O Si O O O Si Si Si Si O O O O O O O O O O O Si Si O O Si O O Si O O O O Hf O O O O O O O O O O O Hf Hf Hf O Hf O O O O O Hf Hf O O Hf O Hf O O O Hf O O O O Hf Hf O O Hf O O O O Hf Hf O O Hf Hf O O Hf O O Hf O O O Hf Hf O O O Hf O Hf O Hf O In O O Nb O O O O O In Nb O In O O Nb O In O Nb O O O Nb In O O O O O O O Nb O O In", "tags": "111010101100101011100001100001100000100110101101111001101110001000011100111121222112111212221112212122221211222122212111211211122111122112212222111111111111111111111111111111111111", "positions_angstrom": [[4.509, 10.221, 12.777], [10.06, 1.36, 10.383], [2.237, 8.952, 11.634], [9.895, 1.526, 6.383], [8.379, 1.196, 12.234], [2.95, 8.216, 5.661], [3.306, 9.106, 12.893], [3.954, 6.67, 9.086], [5.79, 3.0, 19.104], [2.925, 4.605, 13.559], [7.539, 0.433, 5.615], [5.524, 9.154, 5.586], [1.578, 7.471, 11.846], [8.316, 4.594, 8.027], [6.73, 8.946, 10.956], [4.426, 3.384, 8.909], [3.914, 0.872, 11.829], [7.301, 4.302, 9.264], [1.99, 2.307, 10.692], [0.412, 2.685, 6.926], [1.203, 8.597, 7.572], [1.874, 0.763, 8.551], [1.94, 2.366, 6.51], [7.406, 5.595, 10.262], [8.172, 6.291, 11.502], [10.326, 4.081, 6.361], [7.068, 9.426, 6.056], [8.041, 10.284, 8.656], [0.317, 2.795, 8.555], [5.694, 8.244, 9.98], [3.41, 2.362, 11.47], [9.375, 7.399, 7.607], [2.1, 6.208, 7.156], [9.219, 7.242, 5.989], [4.06, 9.236, 6.316], [2.875, 1.327, 7.361], [3.106, 10.033, 15.798], [3.12, 4.274, 8.581], [8.546, 5.795, 5.664], [8.95, 2.329, 11.173], [7.819, 7.885, 11.496], [1.636, 7.568, 6.383], [2.94, 3.37, 19.05], [5.764, 4.244, 8.556], [7.826, 3.028, 10.178], [7.333, 3.846, 15.34], [8.265, 1.59, 6.492], [4.242, 8.229, 9.312], [0.622, 6.83, 10.712], [4.511, 2.996, 10.466], [7.586, 10.077, 10.168], [0.289, 7.352, 5.456], [3.415, 0.221, 6.317], [9.847, 6.117, 11.398], [3.129, 8.927, 10.266], [9.588, 9.929, 8.32], [9.708, 3.422, 12.047], [5.893, 9.658, 12.126], [10.438, 6.212, 14.988], [7.849, 1.303, 8.07], [10.303, 8.498, 8.37], [2.657, 5.803, 8.63], [1.451, 5.897, 9.711], [7.112, 9.356, 7.688], [8.732, 4.411, 6.483], [4.313, 8.902, 7.867], [8.168, 8.371, 5.455], [0.959, 1.722, 9.59], [1.093, 10.066, 11.654], [10.48, 8.072, 9.897], [4.19, 2.051, 8.007], [7.878, 3.098, 5.99], [4.789, 6.232, 15.109], [6.541, 5.568, 19.588], [1.032, 5.713, 21.513], [6.418, 5.188, 15.421], [1.143, 4.088, 25.16], [8.323, 9.278, 17.839], [4.644, 4.089, 25.16], [1.144, 9.338, 25.16], [9.896, 1.679, 23.15], [4.595, 0.623, 20.768], [4.58, 2.502, 16.748], [8.144, 9.336, 25.159], [9.84, 4.829, 13.462], [4.702, 4.717, 19.752], [6.414, 7.151, 20.983], [4.645, 9.337, 25.16], [3.077, 7.268, 21.15], [6.395, 9.654, 23.34], [6.393, 1.681, 23.15], [9.895, 9.654, 23.339], [8.172, 5.943, 21.549], [7.172, 0.931, 19.129], [3.208, 6.933, 17.968], [2.894, 8.187, 24.731], [4.641, 6.897, 25.098], [9.995, 0.556, 19.597], [9.895, 2.937, 24.732], [6.564, 0.469, 16.168], [4.645, 5.522, 23.63], [8.146, 4.088, 25.16], [8.147, 6.895, 25.1], [4.646, 1.647, 25.107], [9.853, 7.076, 21.094], [2.894, 4.406, 23.342], [1.234, 8.326, 21.442], [6.597, 2.874, 14.29], [9.895, 4.401, 23.338], [6.395, 2.937, 24.733], [9.895, 8.186, 24.731], [6.492, 8.864, 19.64], [1.144, 6.895, 25.104], [4.646, 0.275, 23.634], [2.889, 6.933, 23.146], [4.684, 5.801, 21.554], [1.145, 1.646, 25.106], [0.332, 8.099, 16.865], [6.384, 1.95, 20.895], [0.494, 1.684, 17.98], [2.896, 1.684, 23.152], [8.724, 5.684, 17.23], [1.091, 4.624, 19.752], [2.894, 2.939, 24.735], [1.395, 0.438, 21.532], [8.21, 8.361, 21.104], [4.623, 9.386, 19.454], [6.396, 4.404, 23.342], [6.395, 6.93, 23.148], [2.929, 1.953, 20.815], [4.282, 5.265, 17.556], [1.132, 2.985, 20.971], [4.538, 3.165, 21.213], [8.146, 0.272, 23.633], [1.144, 5.524, 23.63], [7.988, 3.205, 20.668], [1.469, 5.381, 17.596], [8.145, 1.645, 25.102], [1.146, 0.274, 23.633], [8.008, 0.573, 21.445], [8.147, 5.521, 23.631], [9.898, 6.93, 23.148], [6.394, 8.187, 24.73], [2.896, 9.658, 23.343], [9.86, 10.234, 12.75], [9.994, 5.863, 19.465], [8.033, 5.67, 12.95], [10.394, 6.24, 16.804], [4.512, 8.435, 17.513], [2.039, 0.731, 19.12], [0.31, 9.397, 14.381], [5.03, 0.259, 14.185], [7.34, 3.12, 16.864], [8.27, 4.562, 19.003], [3.182, 3.615, 16.955], [3.372, 3.244, 12.798], [1.869, 8.489, 15.128], [10.086, 8.634, 19.619], [2.974, 6.991, 15.908], [4.877, 9.753, 16.103], [1.386, 4.847, 13.266], [7.068, 0.968, 14.04], [4.858, 0.292, 17.949], [1.086, 9.728, 20.104], [3.993, 5.836, 13.34], [1.67, 2.633, 16.664], [8.909, 3.938, 14.937], [8.289, 9.696, 19.606], [9.687, 2.088, 21.085], [2.568, 8.594, 19.341], [3.282, 4.407, 15.18], [4.58, 8.542, 21.449], [5.357, 8.164, 15.133], [10.131, 3.309, 18.782], [8.33, 9.882, 14.192], [2.752, 5.792, 19.712], [6.227, 1.732, 17.64], [4.618, 7.139, 19.516], [9.962, 0.833, 16.688], [9.338, 9.538, 16.001]]}, "run_times": ["melt and quench of 2 cells with the learned potential PET-MAD, 64 runs (180 atoms): 2,372 to 5,645 s each on 4 vCPUs (AMD EPYC, Intel Xeon).", "r²SCAN relaxation, 128 runs (180 atoms): 135 to 1,018 s each on 16 vCPUs (AMD EPYC, Intel Xeon).", "HSE06 single point, 4 runs (180 atoms): 771 to 895 s each on 16 vCPUs (AMD EPYC)."]}